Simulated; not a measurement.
{"formula": "RhSbO4", "space_group": "I4_1md", "property": "phonon spectrum", "method": {"name": "harmonic phonons by finite displacements in r²SCAN", "program": "The DFT code for the forces and phonopy 4.13 for the interpolation, with our own scripts for the force constants and sums", "known_error": "In our tests of r²SCAN on insulators without moments, the highest optical frequency at Γ, without any longitudinal shift, was typically 1.3% from the measured one (91 crystals) and the entropy at 298 K 1.2% (62), with nine in ten within about 6 and 4%, but one soft polar mode was 30% too low."}, "notes": ["The force constants are from frozen waves at 4 distinct wavevectors, on a superlattice that is at least 11 Å across.", "The LO–TO splitting is from Born charges and ε∞ found by perturbation theory with r²SCAN.", "The sums over the modes are given whether or not the crystal survives to each temperature, and leave out anharmonicity and thermal expansion.", "An instability between the calculated wavevectors could be missed, as could a weak one to a uniform strain.", "The Debye temperature is that of a Debye spectrum with the same mean frequency, and can lie far from the usual one, which rests on the sound waves.", "The dispersion's lines are in the reciprocal axes of the conventional cell, and run from Γ up to the wave that doubles the primitive cell. A point with * is interpolated, which is least sure for the lowest branches, and can make a real mode imaginary. At ζ = 0 the longitudinal modes have their shift for that direction.", "Wavevectors q are in the reciprocal axes of the conventional cell.", "The values leave out spin–orbit coupling."], "caution": "The crystal's structure or ground state is in some doubt; see the notes after the results.", "structure": {"cell": {"a": 6.553, "c": 6.245}, "sites": [["Rh", "4a", 0, 0, 0], ["Sb", "4a", 0, 0, 0.4926], ["O", "8b", 0, 0.192, 0.7406], ["O", "8b", 0, 0.1924, 0.2511]], "relaxed_in": "r²SCAN", "starting_structure": "a calculated one from the Materials Project"}, "values": {"has_imaginary_modes": false, "highest_frequency_cm-1": 776, "optical_frequencies_at_gamma_cm-1": [46, 142, 142, 195, 223, 223, 224, 242, 260, 260, 270, 270, 310, 310, 336, 338, 342, 524, 541, 560, 560, 582, 582, 597, 597, 607, 613, 663, 663, 686, 764, 771, 774], "frequencies_at_zone_boundary_cm-1": {"q = (0, 0, 1)": [102, 102, 142, 142, 188, 188, 191, 191, 215, 215, 228, 228, 245, 245, 282, 282, 334, 334, 352, 352, 539, 539, 555, 555, 579, 579, 599, 599, 620, 620, 665, 665, 746, 746, 772, 772], "q = (1/2, 0, 1/2)": [103, 134, 143, 159, 160, 183, 188, 215, 218, 229, 229, 252, 260, 269, 282, 284, 292, 307, 316, 336, 525, 533, 553, 560, 597, 600, 609, 617, 622, 642, 652, 704, 720, 736, 754, 769], "q = (1/2, 1/2, 0)": [131, 131, 146, 146, 174, 174, 192, 192, 215, 215, 230, 230, 246, 246, 267, 267, 336, 336, 358, 358, 525, 525, 556, 556, 580, 580, 615, 615, 619, 619, 707, 707, 743, 743, 755, 755]}, "dispersion_cm-1": {"(ζ, 0, 0)": {"ζ = 0": [0, 0, 0, 46, 142, 155, 195, 223, 224, 230, 242, 260, 264, 270, 273, 310, 336, 337, 338, 342, 524, 541, 560, 561, 582, 586, 597, 597, 607, 613, 663, 686, 741, 764, 771, 774], "ζ = 1/2*": [68, 93, 135, 160, 164, 171, 184, 202, 204, 226, 231, 236, 243, 259, 274, 287, 332, 340, 349, 355, 526, 532, 558, 560, 580, 589, 597, 601, 619, 628, 662, 701, 742, 749, 760, 776], "ζ = 1": [102, 102, 142, 142, 188, 188, 191, 191, 215, 215, 228, 228, 245, 245, 282, 282, 334, 334, 352, 352, 539, 539, 555, 555, 579, 579, 599, 599, 620, 620, 665, 665, 746, 746, 772, 772]}, "(ζ, ζ, 0)": {"ζ = 0": [0, 0, 0, 46, 142, 155, 195, 223, 224, 230, 242, 260, 264, 270, 273, 310, 336, 337, 338, 342, 524, 541, 560, 561, 582, 586, 597, 597, 607, 613, 663, 686, 741, 764, 771, 774], "ζ = 1/4*": [68, 94, 96, 119, 158, 169, 175, 203, 213, 234, 240, 249, 261, 266, 269, 283, 332, 340, 348, 351, 525, 532, 559, 560, 579, 587, 602, 605, 616, 619, 676, 694, 745, 762, 762, 763], "ζ = 1/2": [131, 131, 146, 146, 174, 174, 192, 192, 215, 215, 230, 230, 246, 246, 267, 267, 336, 336, 358, 358, 525, 525, 556, 556, 580, 580, 615, 615, 619, 619, 707, 707, 743, 743, 755, 755]}, "(0, 0, ζ)": {"ζ = 0": [0, 0, 0, 46, 142, 142, 195, 223, 223, 224, 242, 260, 260, 270, 270, 310, 310, 336, 342, 345, 541, 560, 560, 579, 582, 582, 597, 597, 607, 653, 663, 663, 687, 764, 772, 774], "ζ = 1/2*": [99, 99, 147, 147, 153, 200, 200, 204, 208, 233, 241, 241, 245, 260, 285, 285, 287, 327, 327, 328, 528, 528, 555, 574, 598, 598, 610, 610, 614, 651, 651, 653, 707, 754, 767, 771], "ζ = 1": [102, 102, 142, 142, 188, 188, 191, 191, 215, 215, 228, 228, 245, 245, 282, 282, 334, 334, 352, 352, 539, 539, 555, 555, 579, 579, 599, 599, 620, 620, 665, 665, 746, 746, 772, 772]}}, "density_of_states": {"bin_width_cm-1": 40, "percent_of_modes": [0, 1, 3, 7, 10, 10, 10, 6, 8, 0, 0, 0, 0, 10, 7, 10, 3, 3, 7, 4]}, "mean_frequency_cm-1": 409, "mean_frequency_by_element_cm-1": {"Rh": 263, "Sb": 236, "O": 489}, "debye_temperature_of_the_mean_frequency_K": 785, "widest_gap_cm-1": 166, "branch_groups": [{"branches": 20, "range_cm-1": [0, 358], "kinetic_energy_percent": {"O": 45, "Sb": 28, "Rh": 27}}, {"branches": 16, "range_cm-1": [524, 776], "kinetic_energy_percent": {"O": 94}}], "zero_point_energy_meV_per_atom": 76.1, "vibrational_free_energy_meV_per_atom": {"50 K": 76, "100 K": 75, "200 K": 68, "298 K": 55, "600 K": -21, "1000 K": -176}, "vibrational_entropy_J_per_K_mol_atoms": {"50 K": 0.6, "100 K": 3.3, "200 K": 10.2, "298 K": 16.4, "600 K": 30.8, "1000 K": 42.8}, "isochoric_heat_capacity_J_per_K_mol_atoms": {"50 K": 1.8, "100 K": 6.5, "200 K": 13.6, "298 K": 17.8, "600 K": 22.6, "1000 K": 24.1}, "isochoric_specific_heat_at_298_K_J_per_g_K": 0.37, "mean_on_site_force_constant_N_per_m": {"Rh": 516, "Sb": 525, "O": 266}, "rms_displacement_along_one_axis_at_298_K_Å": {"Rh": 0.05, "Sb": 0.052, "O": 0.079}, "rms_displacement_along_one_axis_at_0_K_Å": {"Rh": 0.028, "Sb": 0.027, "O": 0.054}, "rms_displacement_by_axis_at_298_K_Å": {"Rh": {"c": 0.043, "perpendicular to c": 0.053}, "Sb": {"c": 0.045, "perpendicular to c": 0.055}, "O": {"c": 0.059, "perpendicular to c": 0.088}}}, "ground_state": {"method": "r²SCAN", "program": "dft", "energy_above_hull_meV_per_atom": 0, "magnetic_order": "none"}, "notes_on_the_results": {"notes": ["The optical frequencies at Γ are without the shift of the longitudinal modes, which takes none above the highest.", "The zone's boundary is listed only where a wave doubles the cell. The softest mode there has 65% of its kinetic energy on Sb, 23% on Rh and 12% on O, and moves the atoms mostly perpendicular to c. Sb moves furthest.", "The remaining notes are on the crystal's structure and ground state.", "An estimate puts this formula's other structure higher. It rests on a stored DFT result in the DFT code's r²SCAN+D4, shifted by a fit to the scale of the DFT code's r²SCAN. Only the shift depends on a structure that a learned potential relaxed.", "In our tests on compounds of Rh, Ir, Pd, Pt or Au with oxygen or a halogen, so narrow a gap in r²SCAN was typically 45 to 65% narrower than HSE06's, which may itself be too wide."]}, "run_times": {"this_property": ["r²SCAN single point (12 atoms, 8×8×8 k-mesh): 17 s on 4 vCPUs (AMD EPYC).", "r²SCAN single point, 49 runs: from 16 s (12 atoms, 8×8×8 k-mesh) to 47 s (24 atoms, 256 k-points) on 16 vCPUs (AMD EPYC), summing to 27 min.", "r²SCAN DFPT permittivity and Born charges with their ground state (12 atoms, 192 k-points, further k-points of its own for the field's response): 26 s on 16 vCPUs (AMD EPYC).", "phonopy, phonon spectrum and thermal properties from given force constants (12 atoms): 4 s on 4 vCPUs (Intel Xeon).", "phonopy, phonon density of states from given force constants (12 atoms): 3 s on 4 vCPUs (Intel Xeon).", "phonopy, phonon dispersion from given force constants (12 atoms): 1 s on 4 vCPUs (Intel Xeon).", "Together these used 7.4 vCPU-hours."]}}